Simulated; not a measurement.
{"formula": "Cu3V2O8", "space_group": "P-1", "property": "Bader charges", "method": {"name": "r²SCAN, with Bader's analysis of the density", "program": "our DFT code", "known_error": "In our tests on over 100 crystals, our DFT code's and VASP's mean charges of an element differed by 0.01 e in the median, and by about 0.3 e at most, in perchlorates, where our DFT code's match a calculation with all the electrons."}, "notes": ["Sites are numbered by element in the order of the structure's list, and are given only where an element's atoms differ by 0.05 e or more.", "A Bader charge is not an oxidation state: in a salt it's usually smaller, and in an alloy it also counts how the atoms share the space.", "Our own script averages the atoms' charges, and gives any maximum of the density on a bond between two like atoms of a non-metal or metalloid to those atoms.", "The remaining notes are on the crystal's structure and ground state.", "r²SCAN can choose the wrong magnetic order, or give one to a crystal that really has none."], "caution": "The crystal's structure or ground state is in some doubt; see the notes after the results.", "structure": {"cell": {"a": 5.078, "b": 5.416, "c": 6.501, "alpha": 69.47, "beta": 87.89, "gamma": 68.83}, "sites": [["Cu", "1a", 0, 0, 0], ["Cu", "2i", 0.2638, 0.1873, 0.3289], ["V", "2i", 0.3667, 0.3421, 0.7853], ["O", "2i", 0.1373, 0.6696, 0.6519], ["O", "2i", 0.2282, 0.1975, 0.0325], ["O", "2i", 0.3105, 0.6444, 0.167], ["O", "2i", 0.3796, 0.1396, 0.6221]], "relaxed_in": "r²SCAN", "starting_structure": "a measured one from the Crystallography Open Database"}, "values": {"mean_charges_e": {"Cu": 1.27, "V": 2.26, "O": -1.04}, "charges_of_unlike_sites_e": {"Cu1": 1.23, "Cu2": 1.29, "O1": -0.96, "O2": -1.1, "O3": -1.03, "O4": -1.07}, "mean_basin_volumes_Å3": {"Cu": 10.5, "V": 7.3, "O": 13.7}}, "ground_state": {"method": "r²SCAN", "program": "our DFT code", "energy_above_hull_meV_per_atom": 7, "magnetic_order": "antiferromagnetic"}, "notes_on_the_results": {"notes": ["The remaining notes are on the crystal's structure and ground state.", "Another structure of this formula, a measured one (COD 9015127) in space group P2_1/c, lies 5 meV per atom below the crystal.", "Without a U, the gap in r²SCAN of a compound with moments on an open d shell can be several times too narrow."]}, "run_times": {"this_property": ["Our DFT code, r²SCAN single point with Bader charges (26 atoms, 140 k-points, spin-polarised): 50 s on 16 vCPUs (AMD EPYC)."]}}